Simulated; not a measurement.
{"property": "hyperfine couplings of a paramagnetic defect, as ESR and ENDOR would see them", "host": "wurtzite GaN", "formula": "GaN", "defect": "an interstitial Mo", "symbol": "Mo_i", "charge": 3, "spin_S": "3/2", "method": "Every coupling is calculated by DFT, and not measured, in the plane-wave PAW program VASP 6.6.1 (a patched build), with the tensors as in Szász, Hornos, Marsman and Gali (Phys. Rev. B 88, 075202). Each is under its method's name: the screened hybrid HSE06; DD-PBE0, an unscreened hybrid with a share of 1/ε∞ = 0.184 of exact exchange (with ε∞ from r²SCAN in our DFT code); the meta-GGA r²SCAN; or the GGA PBEsol. With less exact exchange a trapped carrier tends to spread further. The cell has 156 sites, on r²SCAN's lattice from our DFT code, with the Γ point alone, a cutoff of 405 eV and the PAW files Ga_d_GW, Mo_sv_GW and N. The starting structure and the spin came from an earlier search over sites, shapes and spins, in r²SCAN and HSE06 in our DFT code. HSE06 relaxed it at that spin, aiming at forces under 0.05 eV/Å. Each method was then made self-consistent at that one structure and spin, from HSE06's orbitals. To show the one k-point's error, which is probably smaller in the hybrids, PBEsol was also run on a 2×2×2 Monkhorst–Pack mesh. The contact term includes VASP's perturbative term for the core's polarisation at Mo and N, which VASP finds with a GGA's potential in every method. It leaves out the frozen core's polarisation at Ga. No zero-field splitting is given, since this method can't give one for spins on heavier atoms or on separate anions. The calculation is scalar-relativistic, with no spin–orbit coupling, and so has no g shift and no orbital term. It has no vibrations either. Nuclear spins, moments and abundances are from EasySpin's table, after Stone (IAEA INDC(NDS)-0658 and 0650).", "lab_check": "For transition-metal guests' own nuclei, the method missed its check against 28 measured couplings: HSE06's median error in a coupling's size was 39%, with 8 within 30%. DD-PBE0's was 39%, r²SCAN's 51% and PBEsol's 48%. Even the 16 d³ and d⁵ ions of V to Fe, which have little orbital moment, were all too small in size in HSE06, by 30 to 57%. The 5 d⁷ and d⁸ ions of Co, Ni and Cu, whose orbital term is left out, were all too large, by 15 to 216%. For nuclei other than transition-metal guests' own, the method passed its check against 73 measured couplings of 45 centres: HSE06's median error in a coupling's size was 7%, with 65 within 30%. DD-PBE0's was 7%, r²SCAN's 10% and PBEsol's 19%. HSE06's median error in 16 measured quadrupole couplings' sizes was 8%, and 58 of 71 centres had the point group of their source's model. Signs weren't checked, and many of the measured values were read from abstracts or from others' tables. Another 8 measured centres have no finished calculation.", "known_error": "In tests in HSE06 on a few centres, the largest coupling of the atom with the most spin changed by up to 7% in a cell twice as large (5 centres, in SiC, AlN, Si₃N₄ and HfO₂), by up to 3% with a higher cutoff and finer grids (9 centres), and by under 1% when relaxed further (10). In the first two of those tests, weaker couplings changed by up to 11% and 6%. All of those were at the Γ point. For five more centres in smaller cells of InGaZnO₄, In₂O₃ and ZnO, three of them at a mean-value point, the higher cutoff and finer grids changed none by over 4%. In narrower gaps the spin reaches further, and the errors are larger: for Se⁺ in Si, in PBEsol, 512 sites on a mesh changed the nearest Si's coupling by about 20%, and a weaker one by over a factor of two. Each PAW file was tested on a few small radicals or free ions, against all-electron X2C in PySCF in the same functional, with the coupling's operator by our own code. Each isotope below has VASP's error in a for the worst test with s-like spin, and for the worst with pure p or d spin, whose a comes from polarisation alone, where there was such a test. Those errors are percentages of the all-electron HSE06 value, and a positive one lies on the side away from zero. With p or d spin, much of r²SCAN's and PBEsol's difference from HSE06 in a is this error in the core's treatment, so b and the atoms' spins compare the functionals more fairly. The field gradients weren't tested in that way. Quadrupole couplings of B, Zn, Ga, Ge and In may be somewhat off. Searching 47 defects again, with three times the random moves, found a state that was over 0.1 eV lower at 5 of their 154 stable charges (3%), all in oxides.", "definitions": "Couplings are for H = S·A·I, with the state's whole spin S, and include the sign of the isotope's magnetic moment. The isotropic part a is the contact term. The axial part b is half of the dipolar principal value of largest size, so an axial tensor has a + 2b along its axis and a − b across it. At g = 2, 28.0 MHz splits a line by 1 mT. Vzz is the electric field gradient's principal value of largest size, and η is |Vxx − Vyy|/|Vzz|. In the methods other than HSE06, b and Vzz are from the principal values whose axes lie nearest to HSE06's. An atom's spin is the net spin, in electrons, of all the space that is nearer to it than to any other atom, so a vacancy's is shared among its neighbours. The parts by angular momentum are those within its PAW sphere, which misses much of a diffuse orbital and can take in some of a neighbour's. Places are in Å from the defect's middle. They and the axes are in the Cartesian frame of the primitive cell below. A small v is a vacancy.", "notes": ["Spin lies in the d shell of Mo. Except in high-spin d⁵ and octahedral d³, the missing orbital term can change its couplings by up to a factor of three, or even their sign."], "structure_in_HSE06": {"in_words": "One Mo lies between the sites, with 6 N at 2.04 to 2.45 Å and 5 Ga at 2.44 to 2.69 Å. Of the host's other atoms, these have drawn together: Ga–Ga from 3.18 to 2.62 Å and N–Ga from 3.23 to 2.21 Å. Of the host's other atoms, these have drawn apart: N–Ga from 1.95 to 2.98 Å.", "atoms_as_element_x_y_z_spin": ["Mo 0.00 0.00 0.00 2.12", "N 1.36 -0.78 1.30 0.19", "N -0.16 1.89 1.09 0.11", "N -1.72 -0.81 1.09 0.11", "N -0.22 -1.70 -1.44 0.09", "N 1.37 1.04 -1.44 0.09", "Ga -0.23 2.23 -0.95 0.03", "Ga -2.05 -0.91 -0.96 0.03", "N -1.73 1.00 -1.41 0.02", "Ga 1.59 -0.91 -1.67 0.04", "Ga -0.17 -1.86 1.93 0.01", "Ga 1.53 1.08 1.94 0.01"]}, "spin_on_all_atoms_by_element": {"HSE06": {"Ga": 0.18, "Mo": 2.12, "N": 0.7}, "DD-PBE0": {"Ga": 0.2, "Mo": 2.08, "N": 0.72}, "r²SCAN": {"Ga": 0.19, "Mo": 2.06, "N": 0.75}, "PBEsol": {"Ga": 0.26, "Mo": 1.92, "N": 0.82}, "PBEsol on the mesh": {"Ga": 0.27, "Mo": 1.92, "N": 0.82}}, "isotopes": {"⁹⁵Mo": {"I": "5/2", "γ/2π_MHz/T": -2.788, "Q_barn": -0.022, "natural_abundance_percent": 15.92, "tests_on_radicals": {"with pure d spin": {"all_electron_a_in_HSE06_MHz": 182, "VASP's_error_percent": {"HSE06": -7, "r²SCAN": -14, "PBEsol": -7}}}}, "⁶⁹Ga": {"I": "3/2", "γ/2π_MHz/T": 10.248, "Q_barn": 0.171, "natural_abundance_percent": 60.108, "tests_on_radicals": {"with s-like spin": {"all_electron_a_in_HSE06_MHz": 1783, "VASP's_error_percent": {"HSE06": -1, "r²SCAN": -3, "PBEsol": 0}}, "with pure p spin": {"all_electron_a_in_HSE06_MHz": -310, "VASP's_error_percent": {"HSE06": 22, "r²SCAN": 31, "PBEsol": 5}}, "VASP's_error_in_b_in_HSE06_percent": -2}}, "¹⁴N": {"I": "1", "γ/2π_MHz/T": 3.078, "Q_barn": 0.02044, "natural_abundance_percent": 99.632, "tests_on_radicals": {"with s-like spin": {"all_electron_a_in_HSE06_MHz": 127, "VASP's_error_percent": {"HSE06": 2, "r²SCAN": 13, "PBEsol": 5}}, "with pure p spin": {"all_electron_a_in_HSE06_MHz": 26.2, "VASP's_error_percent": {"HSE06": 6, "r²SCAN": 67, "PBEsol": 22}}, "VASP's_error_in_b_in_HSE06_percent": 3}}}, "about_the_shells": "No symmetry was imposed on the runs. The approximate point group has those of the crystal's operations that keep the nearby atoms within 0.07 Å (0.2 Å in a flexible network, if its bonds match), and the main spins and their couplings within 15%, in HSE06 or on a mesh if one was run. Spins and tensors are averaged over it, since the supercell and its k-point often have less symmetry than the defect. Where they split like nuclei by more than that, the group found is too low. A shell is the nuclei of one element that lie about as far from the defect's middle and whose principal values match within about 5% of the largest, by symmetry or by chance. Its values are their mean, and its place, neighbours and axis are those of one of them. Only the defect's own atoms, those with the most spin and the most strongly coupled are given, and none that lies nearly as close to the defect's image in the next cell. The values are for one frozen structure, whose spin can be gathered on fewer atoms than ESR finds. A real centre that hops or tunnels between like distortions shows their average, and one on another of the host's sites may differ.", "approximate_point_group": "Cs", "shells": [{"nucleus": "⁹⁵Mo", "count": 1, "role": "the defect's own and the one with the most spin in HSE06", "place_Å": "0.00 0.00 0.00", "neighbours": "6 N at 2.04 to 2.45 Å and 5 Ga at 2.44 to 2.69 Å", "spin_on_each_atom": {"HSE06": 2.12, "DD-PBE0": 2.082, "r²SCAN": 2.058, "PBEsol": 1.916, "PBEsol on the mesh": 1.918}, "spin_in_its_sphere_in_HSE06": {"s": 0.008, "p": -0.001, "d": 1.872, "f": 0.003}, "isotropic_a_MHz": {"HSE06": 72.1, "DD-PBE0": 69.5, "r²SCAN": 66.2, "PBEsol": 48.7, "PBEsol on the mesh": 48.5}, "core's_part_of_a_in_HSE06_MHz": 14.2, "axial_b_MHz": {"HSE06": -0.91, "DD-PBE0": -0.95, "r²SCAN": -0.99, "PBEsol": -1.09, "PBEsol on the mesh": -1.09}, "principal_values_in_HSE06_MHz": [73.2, 72.7, 70.2], "axis_of_b_in_HSE06": "-0.07 0.04 1.00", "quadrupole_coupling_eQVzz/h_MHz": {"HSE06": 0.89, "DD-PBE0": 0.92, "r²SCAN": 0.95, "PBEsol": 1.04, "PBEsol on the mesh": 1.01}, "η_in_HSE06": 0.04}, {"nucleus": "⁶⁹Ga", "count": 2, "place_Å": "-2.05 -0.91 -0.96", "from_the_nearest_atom_with_the_most_spin_Å": 2.44, "neighbours": "4 N at 1.81 to 2.07 Å and 1 Mo at 2.44 Å", "spin_on_each_atom": {"HSE06": 0.028, "DD-PBE0": 0.029, "r²SCAN": 0.028, "PBEsol": 0.036, "PBEsol on the mesh": 0.036}, "spin_in_its_sphere_in_HSE06": {"s": -0.005, "d": 0.018}, "isotropic_a_MHz": {"HSE06": -32.7, "DD-PBE0": -29.8, "r²SCAN": -31.4, "PBEsol": -15.6, "PBEsol on the mesh": -15.0}, "axial_b_MHz": {"HSE06": 2.67, "DD-PBE0": 2.72, "r²SCAN": 2.75, "PBEsol": 2.94, "PBEsol on the mesh": 2.9}, "principal_values_in_HSE06_MHz": [-36.0, -34.8, -27.4], "axis_of_b_in_HSE06": "0.85 0.46 0.26", "quadrupole_coupling_eQVzz/h_MHz": {"HSE06": -65.0, "DD-PBE0": -64.7, "r²SCAN": -63.8, "PBEsol": -63.5, "PBEsol on the mesh": -63.6}, "η_in_HSE06": 0.19}, {"nucleus": "⁶⁹Ga", "count": 1, "place_Å": "1.59 -0.91 -1.67", "from_the_nearest_atom_with_the_most_spin_Å": 2.48, "neighbours": "4 N at 1.82 to 2.21 Å, 1 Mo at 2.48 Å and 1 Ga at 2.62 Å", "spin_on_each_atom": {"HSE06": 0.042, "DD-PBE0": 0.044, "r²SCAN": 0.044, "PBEsol": 0.054, "PBEsol on the mesh": 0.054}, "spin_in_its_sphere_in_HSE06": {"s": -0.003, "p": 0.01, "d": 0.016}, "isotropic_a_MHz": {"HSE06": -20.6, "DD-PBE0": -17.5, "r²SCAN": -18.1, "PBEsol": 0.07, "PBEsol on the mesh": -1.83}, "axial_b_MHz": {"HSE06": 4.46, "DD-PBE0": 4.62, "r²SCAN": 4.83, "PBEsol": 5.15, "PBEsol on the mesh": 5.17}, "principal_values_in_HSE06_MHz": [-26.2, -24.0, -11.7], "axis_of_b_in_HSE06": "-0.39 0.22 0.89", "quadrupole_coupling_eQVzz/h_MHz": {"HSE06": -62.1, "DD-PBE0": -61.3, "r²SCAN": -59.9, "PBEsol": -58.3, "PBEsol on the mesh": -58.5}, "η_in_HSE06": 0.62}, {"nucleus": "⁶⁹Ga", "count": 2, "place_Å": "3.03 1.95 -0.78", "from_the_nearest_atom_with_the_most_spin_Å": 3.68, "neighbours": "4 N at 1.93 to 2.00 Å", "spin_on_each_atom": {"HSE06": 0.009, "DD-PBE0": 0.009, "r²SCAN": 0.01, "PBEsol": 0.012, "PBEsol on the mesh": 0.012}, "spin_in_its_sphere_in_HSE06": {"s": 0.003, "p": 0.005, "d": 0.002}, "isotropic_a_MHz": {"HSE06": 15.6, "DD-PBE0": 16.7, "r²SCAN": 18.7, "PBEsol": 21.0, "PBEsol on the mesh": 22.8}, "axial_b_MHz": {"HSE06": 1.41, "DD-PBE0": 1.46, "r²SCAN": 1.49, "PBEsol": 1.63, "PBEsol on the mesh": 1.61}, "principal_values_in_HSE06_MHz": [18.4, 14.2, 14.2], "axis_of_b_in_HSE06": "0.84 0.50 0.23", "quadrupole_coupling_eQVzz/h_MHz": {"HSE06": 15.7, "DD-PBE0": 15.5, "r²SCAN": 15.0, "PBEsol": 14.8, "PBEsol on the mesh": 14.7}, "η_in_HSE06": 0.27}, {"nucleus": "⁶⁹Ga", "count": 1, "place_Å": "3.00 -1.73 1.77", "from_the_nearest_atom_with_the_most_spin_Å": 3.89, "neighbours": "4 N at 1.94 to 1.96 Å", "spin_on_each_atom": {"HSE06": 0.012, "DD-PBE0": 0.012, "r²SCAN": 0.013, "PBEsol": 0.015, "PBEsol on the mesh": 0.016}, "spin_in_its_sphere_in_HSE06": {"s": 0.002, "p": 0.004, "d": 0.004}, "isotropic_a_MHz": {"HSE06": 12.7, "DD-PBE0": 14.2, "r²SCAN": 16.5, "PBEsol": 19.2, "PBEsol on the mesh": 22.9}, "axial_b_MHz": {"HSE06": 1.48, "DD-PBE0": 1.55, "r²SCAN": 1.62, "PBEsol": 1.74, "PBEsol on the mesh": 1.72}, "principal_values_in_HSE06_MHz": [15.7, 11.6, 10.8], "axis_of_b_in_HSE06": "0.69 -0.40 0.60", "quadrupole_coupling_eQVzz/h_MHz": {"HSE06": 10.7, "DD-PBE0": 10.6, "r²SCAN": 10.4, "PBEsol": 10.5, "PBEsol on the mesh": 10.4}, "η_in_HSE06": 0.36}, {"nucleus": "⁶⁹Ga", "count": 1, "place_Å": "-1.84 1.06 1.84", "from_the_nearest_atom_with_the_most_spin_Å": 2.81, "neighbours": "4 N at 1.91 to 2.02 Å", "spin_on_each_atom": {"HSE06": 0.007, "DD-PBE0": 0.008, "r²SCAN": 0.007, "PBEsol": 0.013, "PBEsol on the mesh": 0.013}, "spin_in_its_sphere_in_HSE06": {"s": 0.001, "p": -0.006, "d": 0.007}, "isotropic_a_MHz": {"HSE06": 6.56, "DD-PBE0": 8.61, "r²SCAN": 8.03, "PBEsol": 16.0, "PBEsol on the mesh": 16.5}, "axial_b_MHz": {"HSE06": -0.37, "DD-PBE0": -0.4, "r²SCAN": -0.36, "PBEsol": -0.52, "PBEsol on the mesh": -0.51}, "principal_values_in_HSE06_MHz": [7.26, 6.61, 5.82], "quadrupole_coupling_eQVzz/h_MHz": {"HSE06": 27.1, "DD-PBE0": 26.9, "r²SCAN": 26.3, "PBEsol": 26.0, "PBEsol on the mesh": 25.9}, "η_in_HSE06": 0.92}, {"nucleus": "¹⁴N", "count": 1, "place_Å": "1.36 -0.78 1.30", "from_the_nearest_atom_with_the_most_spin_Å": 2.04, "neighbours": "3 Ga at 1.95 to 1.98 Å and 1 Mo at 2.04 Å", "spin_on_each_atom": {"HSE06": 0.186, "DD-PBE0": 0.19, "r²SCAN": 0.192, "PBEsol": 0.203, "PBEsol on the mesh": 0.201}, "spin_in_its_sphere_in_HSE06": {"s": 0.003, "p": 0.103}, "isotropic_a_MHz": {"HSE06": 0.71, "DD-PBE0": 0.54, "r²SCAN": 3.7, "PBEsol": 0.12, "PBEsol on the mesh": 0.12}, "core's_part_of_a_in_HSE06_MHz": -2.82, "axial_b_MHz": {"HSE06": -1.62, "DD-PBE0": -1.62, "r²SCAN": -1.56, "PBEsol": -1.58, "PBEsol on the mesh": -1.57}, "principal_values_in_HSE06_MHz": [3.12, -2.54, 1.54], "axis_of_b_in_HSE06": "0.69 -0.40 0.61", "quadrupole_coupling_eQVzz/h_MHz": {"HSE06": -1.19, "DD-PBE0": -1.19, "r²SCAN": -1.18, "PBEsol": -1.13, "PBEsol on the mesh": -1.14}, "η_in_HSE06": 0.12}, {"nucleus": "¹⁴N", "count": 2, "place_Å": "-1.72 -0.81 1.09", "from_the_nearest_atom_with_the_most_spin_Å": 2.19, "neighbours": "4 Ga at 2.02 to 2.07 Å and 1 Mo at 2.19 Å", "spin_on_each_atom": {"HSE06": 0.107, "DD-PBE0": 0.109, "r²SCAN": 0.111, "PBEsol": 0.116, "PBEsol on the mesh": 0.116}, "spin_in_its_sphere_in_HSE06": {"s": 0.002, "p": 0.054}, "isotropic_a_MHz": {"HSE06": 1.65, "DD-PBE0": 1.61, "r²SCAN": 3.56, "PBEsol": 1.64, "PBEsol on the mesh": 1.54}, "core's_part_of_a_in_HSE06_MHz": -1.46, "axial_b_MHz": {"HSE06": -0.91, "DD-PBE0": -0.9, "r²SCAN": -0.87, "PBEsol": -0.87, "PBEsol on the mesh": -0.87}, "principal_values_in_HSE06_MHz": [3.1, 2.02, -0.16], "axis_of_b_in_HSE06": "0.97 0.22 -0.13", "quadrupole_coupling_eQVzz/h_MHz": {"HSE06": -0.43, "DD-PBE0": -0.42, "r²SCAN": -0.4, "PBEsol": -0.37, "PBEsol on the mesh": -0.37}, "η_in_HSE06": 0.42}], "agreement_between_methods": {"about": "Each is against HSE06. The overlap is 1 − Σ|s − s′|/Σ(|s| + |s′|) over all atoms, and is 1 where their spins are the same. The counts and the mean are over the shells above that have a principal value of 5 MHz or more in HSE06, and the mean is of the changes' sizes, in the principal value whose axis lies nearest to that of HSE06's largest.", "DD-PBE0": {"overlap_of_the_atoms'_spins": 0.99, "shells_with_the_same_sign_of_a": "6 of 6", "same_strongest_shell": true, "mean_change_in_the_largest_principal_value_percent": 11}, "r²SCAN": {"overlap_of_the_atoms'_spins": 0.98, "shells_with_the_same_sign_of_a": "6 of 6", "same_strongest_shell": true, "mean_change_in_the_largest_principal_value_percent": 14}, "PBEsol": {"overlap_of_the_atoms'_spins": 0.93, "shells_with_the_same_sign_of_a": "5 of 6", "same_strongest_shell": true, "mean_change_in_the_largest_principal_value_percent": 60}}, "host_crystal": {"space_group": "P6_3mc", "primitive_cell_Å": ["3.1839 0.0000 0.0000", "-1.5920 2.7574 0.0000", "0.0000 0.0000 5.1846"], "supercell_matrix": [[3, -1, 1], [-2, -3, 2], [1, -2, -2]], "nearest_image_Å": 12.6}, "run_times": ["a rough start in PBEsol or PBEsol+U, an HSE06 relaxation, and the couplings in HSE06 and then in the three other methods, and in PBEsol on a mesh, in VASP (157 atoms): 12,081 s on 32 vCPUs (AMD EPYC)."]}